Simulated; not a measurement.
{"formula": "BaSn5", "space_group": "P6/mmm", "property": "relaxed structure and formation energy", "method": {"name": "r²SCAN", "program": "dft", "known_error": "On alloys and other crystals with few anions or none in our tests, it missed measured formation enthalpies by 0.05 eV per atom and volumes by 1.5% on average. Its competing phases and elements may have used one too. Put on one zero, their energies agreed within 0.13 meV per atom in nine of ten, but about one magnetic run in fifty ended in another state."}, "notes": ["A learned potential took the relaxation's first steps, and DFT finished it. No distortion of lower symmetry was looked for, except any that an order of spins or orbitals brings, so the crystal may be unstable against one.", "The values with spin–orbit coupling rest on a further run, with no atom moved. All the others leave it out.", "The hull is built from a list of measured and predicted phases of these elements, in the same method. Most of those were relaxed by a learned potential and then loosely by DFT, which in a few left the potential's cell as it was.", "The states at the Fermi level are averaged over about 0.1 eV.", "A label such as Sn1 counts that element's sites, in the structure's order.", "The formation energy is relative to bcc Ba and grey Sn.", "A real form can lie above another if it is made at high pressure or temperature. DFT can also misrank two forms, as r²SCAN puts rutile above anatase, and hcp Co above bcc.", "r²SCAN puts grey tin, the reference for Sn, about 0.1 eV per atom too far below white tin, the metal (against the real difference in Mehl et al., arXiv:2010.07168). So a metal's formation energy can be about 0.1 eV too high for each Sn atom, as our fit to measured intermetallics also finds, with a wide scatter. That changes its energy above the hull only where elemental Sn is a competing phase."], "structure": {"cell": {"a": 5.395, "c": 7.233}, "sites": [["Ba", "1a", 0, 0, 0], ["Sn", "1b", 0, 0, 0.5], ["Sn", "4h", "1/3", "2/3", 0.2966]], "relaxed_in": "r²SCAN", "before_relaxation": {"source": "a calculated one from the Materials Project", "space_group": "P6/mmm", "cell": {"a": 5.387, "c": 7.313}, "sites": [["Ba", "1a", 0, 0, 0], ["Sn", "1b", 0, 0, 0.5], ["Sn", "4h", "1/3", "2/3", 0.296]]}}, "values": {"formation_energy_eV_per_atom": -0.279, "energy_above_hull_meV_per_atom": 69, "cohesive_energy_eV_per_atom": 3.34, "band_gap_eV": 0.0, "states_at_fermi_level_per_eV_per_atom": 0.48, "unenhanced_sommerfeld_coefficient_mJ_per_K2_per_mol_of_atoms": 1.14, "density_g_per_cm3": 6.66, "volume_Å3_per_atom": 30.39, "magnetic_order": "none", "formation_energy_with_spin_orbit_eV_per_atom": -0.279, "band_gap_with_spin_orbit_eV": 0.0, "states_at_fermi_level_with_spin_orbit_per_eV_per_atom": 0.48, "dimensions_of_bonding": 3, "is_polar": false, "nearest_neighbours_Å": {"Sn–Sn": 2.94, "Ba–Sn": 3.62}, "neighbours": {"Ba": "14 Sn (2 at 3.62 and 12 at 3.78 Å)", "Sn1": "12 Sn at 3.45 Å and 2 Ba at 3.62 Å", "Sn2": "7 Sn (1 at 2.94, 3 at 3.12 and 3 at 3.45 Å) and 3 Ba at 3.78 Å"}, "lowest_mixture_of_other_formulas": [{"formula": "BaSn2", "space_group": "P-3m1", "share_of_atoms": 0.5, "formation_energy_eV_per_atom": -0.696, "structure_is_from": "the Materials Project"}, {"formula": "Sn", "share_of_atoms": 0.5}], "energy_above_that_mixture_meV_per_atom": 69}, "measured": ["The measured Debye temperature is about 182 K, from the low-temperature heat capacity, on a single crystal (Lin et al., arXiv:1201.5861, 2012).", "The measured electron–phonon coupling is about 0.65, by McMillan's formula with μ* = 0.10, from the critical and Debye temperatures, on a single crystal (assessed by Billington et al., Philosophical Magazine, 2015).", "The measured superconducting critical temperature is about 4.4 K, by magnetisation and heat capacity, on a single crystal (Han et al., arXiv:2202.12091, 2022).", "The measured Sommerfeld coefficient is about 10.8 mJ/K² per mole of formula units, down to 0.4 K, by relaxation calorimetry, on a single crystal (Lin et al., arXiv:1201.5861, 2012).", "Measured: Sommerfeld coefficient 1.8 mJ/(K² mol of atoms) (roughly, down to 0.4 K, by relaxation calorimetry, on a single crystal)."], "notes_on_the_results": {"notes": ["Another structure of this formula, one built by analogy with a form of BaGe₅, in space group Imma, lies 20 meV per atom below the crystal. That structure has a formation energy of −0.300 eV per atom and 31.6 Å³ per atom, and is listed with 12 atoms in its primitive cell. On its own mesh of k-points, that structure's gap is zero in r²SCAN.", "The relaxed crystal is itself among the listed phases, one from the Materials Project, and the Materials Project or the COD lists a sample in its space group.", "No moments survive from a start with parallel spins."]}, "run_times": {"relaxation_and_ground_state": ["r²SCAN single point, 4 runs (6 atoms): from 6 s (245 k-points, light settings) to 10 s (567 k-points) on 4 vCPUs (AMD EPYC), summing to 32 s.", "r²SCAN relaxation (6 atoms, 245 k-points, 5 steps): 9 s on 4 vCPUs (AMD EPYC).", "r²SCAN relaxation (6 atoms, 567 k-points, 5 steps): 6 s on 16 vCPUs (AMD EPYC).", "r²SCAN single point with band energies (6 atoms, 384 k-points, bands at 109 k-points): 16 s on 4 vCPUs (AMD EPYC).", "r²SCAN single point with density of states (6 atoms, 108 k-points, 864-point k-mesh for the density of states): 12 s on 4 vCPUs (AMD EPYC).", "r²SCAN+SOC single point with density of states (6 atoms, 108 k-points, 864-point k-mesh for the density of states): 17 s on 16 vCPUs (AMD EPYC).", "Together these used 11 vCPU-minutes."]}}